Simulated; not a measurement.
{"formula": "MgZn2MnS4", "space_group": "I-42m", "property": "Bader charges", "method": {"name": "r²SCAN, with Bader's analysis of the density", "program": "our DFT code", "known_error": "In our tests on over 100 crystals, our DFT code's and VASP's mean charges of an element differed by 0.01 e in the median, and by about 0.3 e at most, in perchlorates, where our DFT code's match a calculation with all the electrons."}, "notes": ["A Bader charge is not an oxidation state: in a salt it's usually smaller, and in an alloy it also counts how the atoms share the space.", "Our own script averages the atoms' charges, and gives any maximum of the density on a bond between two like atoms of a non-metal or metalloid to those atoms.", "The remaining notes are on the crystal's structure and ground state.", "r²SCAN can choose the wrong magnetic order, or give one to a crystal that really has none."], "caution": "The crystal's structure or ground state is in some doubt; see the notes after the results.", "structure": {"cell": {"a": 5.488, "c": 11.092}, "sites": [["Mg", "2a", 0, 0, 0], ["Zn", "4d", 0, 0.5, 0.25], ["Mn", "2b", 0, 0, 0.5], ["S", "8i", 0.2477, 0.2477, 0.3694]], "relaxed_in": "r²SCAN", "starting_structure": "a calculated one from the Alexandria database"}, "values": {"mean_charges_e": {"Mg": 1.67, "Zn": 0.97, "Mn": 1.22, "S": -1.21}, "mean_basin_volumes_Å3": {"Mg": 6.3, "Zn": 13.4, "Mn": 14.1, "S": 30.0}}, "ground_state": {"method": "r²SCAN", "program": "our DFT code", "energy_above_hull_meV_per_atom": 30, "magnetic_order": "antiferromagnetic"}, "notes_on_the_results": {"notes": ["The remaining notes are on the crystal's structure and ground state.", "Without a U, the gap in r²SCAN of a compound with moments on an open d shell can be several times too narrow."]}, "run_times": {"this_property": ["Our DFT code, r²SCAN single point with Bader charges (16 atoms, 128 k-points, spin-polarised): 52 s on 16 vCPUs (AMD EPYC)."]}}